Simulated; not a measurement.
{"step": "CH3CH* → CH3* + CH*", "face": "Ir(211)", "about": "Part of a network of reactions for the thermal atomic layer deposition of Ir on itself. The slab was cut from the crystal at rev-vdW-DF2's lattice (a = 3.859 Å), and is 8.5 Å thick, with its lowest 50% of atoms held. It has (111) terraces three atoms wide, between (100) steps. In rev-vdW-DF2's tests of this slab with Cl, CO and an adatom, a finer k-mesh than the energies' moved an energy of adsorption by up to 0.008 eV (0.4%), a wider cell (where the site was the same) by 0.009 eV (0.5%), and more held layers by 0.02 eV (1.2%), where the percentages are of those energies' mean size.", "method": "Plane-wave PAW DFT in our DFT code. rev-vdW-DF2 made the structures and vibrations, from starts that learned potentials proposed, and r²SCAN+rVV10, optB88-vdW and RPBE are single points on those structures. optB88-vdW is close kin to rev-vdW-DF2, so their agreement shows little, and RPBE has no dispersion, so it binds large fragments too weakly. A star marks what is adsorbed. Each fragment is alone in its cell on a clean face, where a film that grows is crowded and rough. Energies are electronic, with no zero-point energy unless they say so. The slab is Ir72, with its lowest 36 atoms held, in a cell of 1.09 nm² by 25 Å, with a dipole correction. Its k-mesh is 2×2 shifted for structures and 3×3 shifted for energies, which are extrapolated from a Gaussian smearing of 0.2 eV. Each energy had a search for lower electronic states. rev-vdW-DF2's also tested for a magnet, and the other methods have spin only where it found one. Wavenumbers are with the slab held still, so by the reduced mass the stretch of a bond to one of its atoms is too low, by up to about half where that atom is much the lighter. Reactants and products are each at their lowest found, and apart, from runs that aren't among those timed here. Atoms count as bonded within 1.22 times the sum of their covalent radii plus 0.1 Å, and hollows of different stacking aren't told apart.", "search": "The learned potential PET-MAD began 18 scans and 40 guesses with the bonds half made, and refined the lowest, which it also tried at 24 other places. Another learned potential climbed from 32 copies of the lowest tops. DFT tried 2 of the lowest paths, and a lower one may exist. Moves between sites and conformers are taken to be faster than the step. One calculator jumped between all these structures, which is the likely cause of any warning on its trajectory's energy.", "known_errors": ["Against 15 barriers of small molecules on Ru, Rh, Ir and NiAl, derived from measurements (three are those of functionals that match molecular beams, one of them RPBE), the mean absolute error was 0.41 eV (46% of the mean size) in rev-vdW-DF2, 0.50 (55%) in r²SCAN+rVV10, 0.35 (39%) in optB88-vdW and 0.16 (18%) in RPBE. On average rev-vdW-DF2 put the 7 from the gas 0.56 eV (77%) too low, the 5 splittings on the surface 0.29 eV (31%) too low and the 3 recombinations 0.28 eV (22%) too high. In rev-vdW-DF2, 29 differences between them of over 0.2 eV (0.87 on average) were 58% off, and 86% had the right sign. So rev-vdW-DF2 missed our pass mark (0.2 eV and 25%, with differences under 50% off and 85% right in sign). RPBE met it. Trends between faces are barely tested. No measured case had a halogen, a precursor or a large ligand, or was on Mo or a silicide.", "A random 162 steps were searched again on PET-MAD alone, about three times as hard and from another seed. In rev-vdW-DF2 its top was over 0.1 eV lower (about 14% of a typical barrier) in 24, and that much higher in 11. Only 10 of the lower ones were converged saddles that lead to the products, and those were at most 0.5 eV lower.", "As a test of the program alone, VASP made r²SCAN+rVV10 single points on the same structures for 1099 steps of smaller fragments without spin. Its barriers differed from our DFT code's by a mean 0.004 eV (0.6% of their mean size), and by at most 0.03."], "outcome": "The top is a saddle that was converged on DFT's forces, with a negative curvature along its mode. DFT relaxations from its two sides gave the structures before and after it. Those could stop at 0.05 eV/Å, so either may be a shelf and no true minimum.", "top_above_the_reactants_eV": {"rev-vdW-DF2": 0.97, "r²SCAN+rVV10": 0.94, "optB88-vdW": 1.02, "RPBE": 1.07, "range": "0.13 eV, 13% of their mean size (0.08 eV without RPBE)"}, "reaction_energy_eV": {"rev-vdW-DF2": -0.33, "r²SCAN+rVV10": -0.5, "optB88-vdW": -0.22, "RPBE": -0.16, "range": "0.34 eV, 112% of their mean size (0.28 eV without RPBE)", "signs": "agree"}, "rates": {"about": "By transition-state theory, at kT/h over the highest in free energy of the top and the two sides, with no tunnelling, diffusion or count of equivalent paths. Where two fragments meet, a constant is per site, and is to be multiplied by both coverages. The adsorbate's atoms vibrate harmonically on a rigid slab, with imaginary modes and those under 50 cm⁻¹ raised to that, which understates the entropy of what is loosely bound.", "°C": [200, 300, 400], "forward": {"rev-vdW-DF2_zero_point_change_to_the_top_eV": -0.07, "rev-vdW-DF2_prefactor_over_the_top_at_300_°C_per_s": "3.4e+12", "log10_rate_constant_per_s": {"rev-vdW-DF2": [2.9, 4.6, 5.9], "r²SCAN+rVV10": [3.2, 4.9, 6.1], "optB88-vdW": [2.4, 4.2, 5.5], "RPBE": [1.8, 3.7, 5.1], "range": [1.4, 1.2, 1.0], "range_without_RPBE": [0.8, 0.7, 0.6]}}, "backward": {"rev-vdW-DF2_zero_point_change_to_the_top_eV": 0.04, "rev-vdW-DF2_prefactor_over_the_top_at_300_°C_per_s": "1.4e+13", "log10_rate_constant_per_s": {"rev-vdW-DF2": [-1.2, 1.3, 3.1], "r²SCAN+rVV10": [-2.7, 0.1, 2.1], "optB88-vdW": [-0.6, 1.9, 3.6], "RPBE": [-0.5, 1.9, 3.6], "range": [2.2, 1.8, 1.5], "range_without_RPBE": [2.1, 1.8, 1.5]}}}, "in_rev-vdW-DF2": {"apart": {"CH3CH*": "C to 2 Ir", "CH3*": "C to 2 Ir; H to 1 Ir", "CH*": "C to 3 Ir"}, "along_the_path": {"before": {"eV_against_the_top_on_the_structures_mesh": -0.97, "parting_C1–C3_Å": 1.51, "bonded": "C to 2 Ir"}, "top": {"eV_against_the_top_on_the_structures_mesh": 0.0, "parting_C1–C3_Å": 1.94, "bonded": "C to 2 Ir; C to 1 Ir"}, "after": {"eV_against_the_top_on_the_structures_mesh": -1.04, "parting_C1–C3_Å": 2.85, "bonded": "C to 3 Ir; C to 1 Ir"}}, "at_the_top": {"bonds_to_the_slab_Å": {"C1–Ir(s)": [1.95, 1.97], "C3–Ir(s)": [2.24]}, "own_bonds_Å": {"C1–H2": 1.1, "C3–H4": 1.1, "C3–H5": 1.1, "C3–H6": 1.09}, "bader_charge_e": -0.18, "bader_charges_e": {"C1": -0.31, "H2": 0.09, "C3": -0.17, "H4": 0.08, "H5": 0.07, "H6": 0.05}, "work_function_eV": {"clean": 5.53, "with_it": 4.93}, "d_band_centre_of_the_bonded_atoms_when_clean_eV": -1.9, "largest_move_of_a_slab_atom_Å": 0.16, "wavenumbers_cm-1": "384i 92 134 216 388 454 623 713 760 775 1007 1172 1366 1385 2932 2983 3027 3081", "structure_Å": "C1 0.00 0.00 1.44; H2 -0.37 -0.51 2.33; C3 -0.03 1.82 2.10; H4 0.39 2.72 1.63; H5 0.80 1.39 2.68; H6 -0.89 2.01 2.74; Ir(s) 1.25 -0.65 0.09; Ir(s) -0.89 1.17 0.13"}}, "run_times": ["a search for a fragment's poses with the learned potential PET-MAD (78 atoms): 177 s on 16 vCPUs (AMD EPYC).", "a search for a step's saddles with the learned potential PET-MAD (78 atoms): 906 s on 16 vCPUs (Intel Xeon).", "rev-vdW-DF2 search for a saddle and its ends in our DFT code, with the learned potential PET-MAD choosing the steps (78 atoms): 773 s on 16 vCPUs (AMD EPYC).", "rev-vdW-DF2 relaxation of a slab in our DFT code (72 atoms): 37 s on 16 vCPUs (AMD EPYC).", "rev-vdW-DF2 single point on a slab in our DFT code, with a search for lower electronic states, 3 runs (72 to 78 atoms): 23 to 809 s each on 16 vCPUs (AMD EPYC, Intel Xeon).", "r²SCAN+rVV10 single point on a slab in our DFT code, with a search for lower electronic states, 2 runs (72 to 78 atoms): 120 to 272 s each on 16 vCPUs (AMD EPYC).", "optB88-vdW single point on a slab in our DFT code, with a search for lower electronic states, 2 runs (72 to 78 atoms): 48 to 307 s each on 16 vCPUs (AMD EPYC, Intel Xeon).", "RPBE single point on a slab in our DFT code, with a search for lower electronic states, 2 runs (72 to 78 atoms): 37 to 73 s each on 16 vCPUs (AMD EPYC, Intel Xeon).", "searches for saddles and their ends with a learned potential, and not DFT (78 atoms): 19 s on one shared H100.", "rev-vdW-DF2 force constants of an adsorbate by finite differences in our DFT code (78 atoms): 1,855 s on 16 vCPUs (Intel Xeon)."]}